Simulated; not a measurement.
{"formula": "NbPt3", "space_group": "P2_1/m", "property": "relaxed structure and ground state", "method": {"name": "OFR2", "program": "VASP 6.6.1", "in_general": "The crystal is relaxed with density functional theory in VASP, a plane-wave PAW code, using OFR2, a meta-GGA functional that takes the density's Laplacian in place of the orbitals' kinetic energy, with spin. DFT starts from a learned potential's guess (PET-MAD or PET-OMat) where that lies near the starting structure, and from the starting structure too where the guess goes far. A few collinear magnetic orders are tried wherever a moment survives, and the relaxation keeps the starting symmetry unless such an order lowers it. All this is at 0 K, for perfectly ordered crystals, without zero-point energy, spin–orbit coupling, a Hubbard U or long-range dispersion forces. VASP gives the energies, forces and stresses, and our own optimiser moves the atoms and the cell, with the stress corrected for the finite cutoff. In our tests 14 of 17 magnets with up to four atoms gave a result, for 4 to 38 core-hours each, and most larger ones hadn't after three hours on 16 CPUs. Its stress missed its energy's slope by enough to move the volumes of elemental H, Mn and Fe by 4 to 5%, and its forces on Zr were noisy by up to 0.08 eV/Å. Two elements that it doesn't take here converged in it to energies that seem too low by over 0.1 eV per atom, and a compound could do the same.", "caveats": ["In our tests this functional took one or more elements, which it isn't run on, to energies that seem too low by over 0.1 eV per atom. A compound could do the same."]}, "structure": {"cell": {"a": 4.88, "b": 5.548, "c": 9.304, "beta": 100.68}, "sites": [["Nb", "2e", 0.1206, 0.25, 0.3774], ["Nb", "2e", 0.2872, 0.25, 0.8725], ["Pt", "2e", 0.7073, 0.25, 0.128], ["Pt", "2e", 0.8913, 0.25, 0.6243], ["Pt", "4f", 0.2082, 0.0014, 0.1227], ["Pt", "4f", 0.3807, 0.5009, 0.6259]], "relaxed_in": "OFR2", "starting_structure": "a calculated one from the Materials Project", "before_relaxation": {"space_group": "P2_1/m", "cell": {"a": 4.908, "b": 5.582, "c": 9.37, "beta": 100.65}, "sites": [["Nb", "2e", 0.1201, 0.25, 0.3779], ["Nb", "2e", 0.2867, 0.25, 0.8724], ["Pt", "2e", 0.7069, 0.25, 0.1278], ["Pt", "2e", 0.8907, 0.25, 0.6246], ["Pt", "4f", 0.2083, 0.0016, 0.1228], ["Pt", "4f", 0.3809, 0.5009, 0.6259]]}}, "values": {"volume_Å3_per_atom": 15.47, "density_g_per_cm3": 18.2, "formation_energy_eV_per_atom": -0.714, "band_gap_eV": 0.0, "magnetic_order": "none"}, "notes_on_the_results": {"notes": ["Relaxed NbPt₃: space group P2_1/m, 16 atoms in the primitive cell, 15.47 Å³ per atom, 18.20 g/cm³", "Neighbours: Nb1 has 12 Pt at 2.73 to 2.84 Å [anticuboctahedron]. Nb2 has 12 Pt at 2.72 to 2.84 Å [cuboctahedron]. Pt1 has 4 Nb (2 at 2.77, 1 at 2.78 and 1 at 2.84 Å) and 8 Pt (2 at 2.77, 2 at 2.79 and 4 at 2.81 Å) [cuboctahedron]. Pt2 has 4 Nb (1 at 2.72, 1 at 2.73 and 2 at 2.77 Å) and 8 Pt at 2.76 to 2.86 Å [anticuboctahedron]. Pt3 has 8 Pt at 2.76 to 2.85 Å and 4 Nb at 2.79 to 2.84 Å [cuboctahedron]. Pt4 has 8 Pt at 2.76 to 2.86 Å and 4 Nb (2 at 2.79 and 2 at 2.80 Å) [anticuboctahedron]. The shortest Nb–Nb distance is 3.91 Å.", "Formation energy: −0.714 eV per atom, from bcc Nb (space group Im-3m) and fcc Pt (space group Fm-3m).", "Magnetism: no moments. No lower state came from starting with parallel spins.", "Band gap (OFR2): none, so it is a metal. The density of states at the Fermi level, averaged over about 0.1 eV, is 0.42 per eV per atom."]}, "run_times": {"this_calculation": ["VASP, OFR2 single point, 4 runs (16 atoms): from 8.2 min (108 k-points, light settings) to 25 min (192 k-points) on 16 vCPUs, summing to 62 min.", "The learned potential PET-OMat, finite-difference Hessian to precondition DFT's relaxation (16 atoms): 10 s on 4 vCPUs (AMD EPYC).", "VASP, OFR2 relaxation (16 atoms, 90 k-points, 3 steps): 13 min on 32 vCPUs (AMD EPYC).", "VASP, OFR2 single point with band energies (16 atoms, 192 k-points, bands at 168 k-points): 25 min on 32 vCPUs (AMD EPYC).", "Together these used 37 vCPU-hours."]}}